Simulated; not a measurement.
{"property": "binding energies and charge levels of a defect pair", "host": "4H-SiC", "formula": "SiC", "space_group": "P6_3mc", "defect": "C on a site of Si next to an interstitial N", "symbol": "C_Si–N_i", "method": "The defects' values and the gaps are calculated by DFT, and not measured. The main ones are the hybrid HSE06's, with r²SCAN's beside them where those were obtained. The program is the DFT code, a plane-wave PAW code, at 420 eV, with one mean-value k-point in each supercell. In every functional the cell is held at r²SCAN's lattice, and the host's sites and the distances between them are r²SCAN's. At each charge r²SCAN relaxed many starts in the small cell (sites, bonds made or broken, spins and random moves), and the best of those in the main cell. HSE06 then relaxed the best few at the charges that might be stable, with further starts where a carrier might settle on one atom. In the main cell the lowest states' energies add r²SCAN's change from that k-point to a 2×2×2 mesh. Charged cells have Kumagai and Oba's correction (Phys. Rev. B 89, 195205), by our own code, with the static permittivity. Band edges are the perfect crystal's in the same functional, a hybrid's from a coarse mesh plus r²SCAN's change to a fine one, and they aren't shifted to the measured gap. As a check of the size, r²SCAN's lowest structures were relaxed again in the large cell. There is no spin–orbit coupling, dispersion term or vibrational energy. Each run's spin is collinear and fixed. Open shells with no net spin were tried only on dangling bonds in a covalent crystal, or where some moments had turned over by themselves. Holes on separate anions were mostly tried only with parallel spins, so their net spin is undecided.", "known_error": "Against 60 measured levels of pairs, most of them in Si and none a deep one in an oxide, this method's HSE06 missed by 0.09 eV on average and by at most 0.42, so close levels or spins may be in the wrong order, and 14 of the 60 came out metastable or at or beyond a band's edge. Against 18 measured binding energies HSE06 missed by 0.21 eV on average and by at most 0.74, nearly always binding too strongly. Other functionals' values weren't checked against measurements. Levels in wide-gap oxides and nitrides are probably less sure, since they move with the share of exact exchange. The large cell moved about 95% of r²SCAN's levels and bindings by 0.09 eV or less, though it tends to move a layered host's further. Searching 61 defects again, with three times the random moves, found a lower state in HSE06 for 5 of them, by 0.2 to 0.5 eV, and at 7 of 183 stable charges.", "definitions": "The two parts are nearest neighbours of their kinds of site, and an interstitial lies beside its partner or on an atom beside it. A binding energy is the separate parts' energy less the pair's, so it's positive where they attract. At a fixed charge the parts share it in the cheapest way that their counted states allow, which may leave a hole (h⁺) or an electron (e⁻) to the crystal. At a given Fermi level each has its own stable charge, and electrons come and go at that level. A neutral defect is the lowest of its neutral state and its charged ones with their carriers given to the crystal, at the band's edge or self-trapped. Each charge has the lowest sites, shape and spin that were found for it, so a level may join states on unlike sites. Levels are thermodynamic. Stable charges, structures and unlabelled values are HSE06's. A level at or just beyond an edge is of a localised state, and may lie inside the real gap, above all where HSE06's is too narrow. Another functional's values are for the same charges, from its own valence band, and may lie outside its own gap. They're left out where no such state was obtained in it, or its lowest isn't counted. A state isn't counted if a carrier has over 30% of its weight spread on the far half of the atoms, so shallow, hydrogen-like levels are missing, and such a donor or acceptor shows as charged across the gap. Nor is one in which the host breaks down at an extreme charge, by joining its anions with more holes than the parts bring or by further atoms leaving their sites, though most that have a milder charge's shape do count, as do most pairs with v_O at +2. Such states weren't searched in full. A state's energy is its cell's less the perfect cell's, with its electrons exchanged at the valence band's top and no reservoir for its atoms. Its nearest atoms are in Å from its middle. An atom's moment is the spin in its share of the cell, which can be a neighbour's dangling bond's. A small v is a vacancy.", "notes_with_values_in_HSE06_unless_they_name_another_method": ["Some of these results are doubtful; see the notes after them."], "band_gap_eV": {"HSE06": 3.14, "r2SCAN": 2.6}, "binding_energies": {"at_fixed_charge": [{"reaction": "C_Si(0) + N_i(+2) + h⁺ → C_Si–N_i(+3)", "binding_eV": {"HSE06": 3.6}}, {"reaction": "C_Si(0) + N_i(+2) → C_Si–N_i(+2)", "binding_eV": {"HSE06": 3.24, "r2SCAN": 3.16, "r2SCAN_in_the_large_cell": 3.12}}, {"reaction": "C_Si(0) + N_i(+1) → C_Si–N_i(+1)", "binding_eV": {"HSE06": 2.4, "r2SCAN": 2.42, "r2SCAN_in_the_large_cell": 2.37}}, {"reaction": "C_Si(0) + N_i(0) → C_Si–N_i(0)", "binding_eV": {"HSE06": 1.86, "r2SCAN": 1.85, "r2SCAN_in_the_large_cell": 1.81}}, {"reaction": "C_Si(0) + N_i(-1) → C_Si–N_i(-1)", "binding_eV": {"HSE06": 1.8, "r2SCAN": 1.78, "r2SCAN_in_the_large_cell": 1.69}}], "by_fermi_level_in_HSE06": [{"fermi_level": "the valence band's top", "reaction": "C_Si(0) + N_i(+2) → C_Si–N_i(+3) + e⁻", "binding_eV": {"HSE06": 3.6}}, {"fermi_level": "mid-gap", "reaction": "C_Si(0) + N_i(0) → C_Si–N_i(0)", "binding_eV": {"HSE06": 1.86}}, {"fermi_level": "the conduction band's bottom", "reaction": "C_Si(0) + N_i(-1) → C_Si–N_i(-1)", "binding_eV": {"HSE06": 1.8}}], "between_neutral_defects_in_HSE06": {"binding_eV": {"HSE06": 1.86}, "with_their_carriers_in_the_crystal": []}}, "stable_charges_in_HSE06": [3, 2, 1, 0, -1], "charge_transition_levels": [{"transition": "(+3/+2)", "above_valence_band_eV": {"HSE06": 0.35, "r2SCAN": -0.02, "r2SCAN_in_the_large_cell": -0.01}, "below_conduction_band_in_HSE06_eV": 2.79}, {"transition": "(+2/+1)", "above_valence_band_eV": {"HSE06": 0.97, "r2SCAN": 0.58, "r2SCAN_in_the_large_cell": 0.58}, "below_conduction_band_in_HSE06_eV": 2.17}, {"transition": "(+1/0)", "above_valence_band_eV": {"HSE06": 1.5, "r2SCAN": 1.14, "r2SCAN_in_the_large_cell": 1.12}, "below_conduction_band_in_HSE06_eV": 1.64}, {"transition": "(0/-1)", "above_valence_band_eV": {"HSE06": 2.1, "r2SCAN": 1.78, "r2SCAN_in_the_large_cell": 1.8}, "below_conduction_band_in_HSE06_eV": 1.04}], "parts_alone": {"C_Si": {"stable_charges_in_HSE06": [0], "charge_transition_levels": []}, "N_i": {"stable_charges_in_HSE06": [2, 1, 0, -1], "charge_transition_levels": [{"transition": "(+2/+1)", "above_valence_band_eV": {"HSE06": 0.12, "r2SCAN": -0.16, "r2SCAN_in_the_large_cell": -0.16}, "below_conduction_band_in_HSE06_eV": 3.02}, {"transition": "(+1/0)", "above_valence_band_eV": {"HSE06": 0.96, "r2SCAN": 0.57, "r2SCAN_in_the_large_cell": 0.55}, "below_conduction_band_in_HSE06_eV": 2.18}, {"transition": "(0/-1)", "above_valence_band_eV": {"HSE06": 2.05, "r2SCAN": 1.71, "r2SCAN_in_the_large_cell": 1.68}, "below_conduction_band_in_HSE06_eV": 1.09}]}}, "states": [{"method": "HSE06, with r²SCAN's change to the finer mesh in its energy", "charge": 3, "stable_for_fermi_levels_eV": [0.0, 0.35], "net_spin_μB": 0, "structure": "One C lies 0.71 Å from a 4-fold site of Si, with 2 C at 1.42 Å and 1 N at 1.43 Å. One N lies on a 4-fold site of C, with 1 C at 1.43 Å and 2 Si at 1.90 to 1.91 Å. One C lies 0.71 Å from a 4-fold site of Si, with 3 C at 1.42 to 1.45 Å.", "energy_eV": {"HSE06": 4.828}, "of_which_Kumagai_Oba_correction_eV": 1.456, "nearest_atoms": ["C 0.00 -0.02 0.53", "N 0.00 1.19 -0.24", "C 0.00 -1.17 -0.29", "C 0.00 -0.33 1.91", "C -1.36 -1.58 -0.57", "C 1.36 -1.58 -0.57", "Si -1.59 2.14 0.21", "Si 1.59 2.14 0.21", "Si 0.00 1.14 -2.47", "Si 0.00 1.34 2.74"], "next_state_found": {"method": "HSE06, with r²SCAN's change to the finer mesh in its energy", "higher_by_eV": {"HSE06": 0.03}, "net_spin_μB": 0, "structure": "One C lies 0.68 Å from a 4-fold site of Si, with 3 C at 1.41 to 1.46 Å. One C lies 0.73 Å from a 4-fold site of Si, with 2 C at 1.41 to 1.43 Å and 1 N at 1.42 Å. One N lies 0.30 Å from a 4-fold site of C, with 1 C at 1.42 Å and 2 Si at 1.91 to 1.92 Å."}}, {"method": "HSE06, with r²SCAN's change to the finer mesh in its energy", "charge": 2, "stable_for_fermi_levels_eV": [0.35, 0.97], "net_spin_μB": 1, "structure": "One C lies 0.65 Å from a 4-fold site of Si, with 3 C at 1.41 to 1.47 Å. One C lies 0.76 Å from a 4-fold site of Si, with 2 C at 1.41 to 1.51 Å and 1 N at 1.48 Å. One N lies on a 4-fold site of C, with 1 C at 1.48 Å and 3 Si at 1.86 to 2.11 Å. Its largest moments, in μB, are 0.62 on C.", "energy_eV": {"HSE06": 5.181}, "of_which_Kumagai_Oba_correction_eV": 0.651, "nearest_atoms": ["C 0.55 -0.88 0.65", "C -0.42 -0.27 -0.17", "N -0.12 1.14 -0.48", "C 0.29 -0.74 2.08", "C 1.60 -1.51 -0.16", "C -1.49 -1.30 -0.45", "Si -1.55 2.09 0.26", "Si 0.03 1.18 -2.35", "Si 1.64 2.03 0.27", "Si 1.75 -1.59 2.87"]}, {"method": "HSE06, with r²SCAN's change to the finer mesh in its energy", "charge": 1, "stable_for_fermi_levels_eV": [0.97, 1.5], "net_spin_μB": 0, "structure": "One C lies 0.68 Å from a 4-fold site of Si, with 3 C at 1.41 to 1.52 Å. One C lies 0.73 Å from a 4-fold site of Si, with 2 C at 1.41 to 1.52 Å and 1 N at 1.50 Å. One N lies on a 4-fold site of C, with 1 C at 1.50 Å and 3 Si at 1.85 to 2.10 Å. Its largest moments, in μB, are 0.62 on C and -0.57 on C. With opposed moments it may be a broken-symmetry stand-in, in which case the true spin state and the gaps to other spins may differ.", "energy_eV": {"HSE06": 6.147}, "of_which_Kumagai_Oba_correction_eV": 0.161, "nearest_atoms": ["C 0.58 -0.84 0.66", "C -0.42 -0.30 -0.17", "N -0.16 1.14 -0.49", "C 0.24 -0.71 2.13", "C -1.52 -1.31 -0.45", "C 1.64 -1.54 -0.18", "Si -1.57 2.07 0.26", "Si 0.01 1.17 -2.34", "Si 1.60 1.99 0.28", "Si 1.70 -1.57 2.87"], "next_state_found": {"method": "HSE06, with r²SCAN's change to the finer mesh in its energy", "higher_by_eV": {"HSE06": 0.01}, "net_spin_μB": 2, "structure": "One C lies 0.68 Å from a 4-fold site of Si, with 3 C at 1.41 to 1.52 Å. One C lies 0.73 Å from a 4-fold site of Si, with 2 C at 1.41 to 1.52 Å and 1 N at 1.50 Å. One N lies on a 4-fold site of C, with 1 C at 1.50 Å and 3 Si at 1.85 to 2.10 Å. Its largest moments, in μB, are 0.62 on C and 0.56 on C."}}, {"method": "HSE06, with r²SCAN's change to the finer mesh in its energy", "charge": 0, "stable_for_fermi_levels_eV": [1.5, 2.1], "net_spin_μB": 1, "structure": "One N lies 0.67 Å from a 4-fold site of C, with 1 C at 1.37 Å and 2 Si at 1.71 to 1.72 Å. One C lies on a 4-fold site of Si, with 4 C at 1.50 to 1.69 Å. Those two atoms are 2.47 Å apart. Of the host's other atoms, these have drawn apart: Si–C from 1.89 to 2.53 Å and C–Si from 1.88 to 2.59 Å. Its largest moments, in μB, are 0.66 on C.", "energy_eV": {"HSE06": 7.649}, "of_which_Kumagai_Oba_correction_eV": 0, "nearest_atoms": ["N 0.75 0.80 -0.57", "C -0.75 -0.80 0.57", "C 0.62 -0.33 0.19", "C -0.72 -2.31 -0.07", "C -0.72 -0.69 2.21", "C -2.01 0.12 -0.07", "Si 0.87 0.40 -2.22", "Si 0.87 2.24 0.37", "Si 2.39 -0.78 0.55", "C 0.89 2.15 -2.80"], "next_state_found": {"method": "HSE06, with r²SCAN's change to the finer mesh in its energy", "higher_by_eV": {"HSE06": 0.2}, "net_spin_μB": 1, "structure": "One N lies 0.69 Å from a 4-fold site of C, with 1 C at 1.38 Å and 2 Si at 1.73 Å. One C lies on a 4-fold site of Si, with 4 C at 1.50 to 1.70 Å. Those two atoms are 2.47 Å apart. Of the host's other atoms, these have drawn apart: Si–C from 1.89 to 2.57 Å and Si–C from 1.89 to 2.57 Å. Its largest moments, in μB, are 0.68 on C."}}, {"method": "HSE06, with r²SCAN's change to the finer mesh in its energy", "charge": -1, "stable_for_fermi_levels_eV": [2.1, 3.14], "net_spin_μB": 0, "structure": "One N lies between the sites, with 2 C at 1.39 to 1.42 Å and 1 Si at 1.89 Å. One C lies 0.37 Å from a 4-fold site of Si, with 1 N at 1.39 Å and 3 C at 1.64 to 1.66 Å. Those two atoms are 1.39 Å apart.", "energy_eV": {"HSE06": 9.75}, "of_which_Kumagai_Oba_correction_eV": 0.171, "nearest_atoms": ["N 0.00 0.70 0.04", "C 0.00 -0.70 -0.04", "C 0.01 1.68 -0.99", "C 0.01 -0.73 1.60", "C 1.37 -1.28 -0.77", "C -1.36 -1.29 -0.78", "Si 0.01 1.21 1.85", "Si -1.57 2.38 -0.30", "Si 1.58 2.39 -0.30"], "next_state_found": {"method": "HSE06", "higher_by_eV": {"HSE06": 0.61}, "net_spin_μB": 0, "structure": "One N lies 0.69 Å from a 4-fold site of C, with 1 C at 1.42 Å and 2 Si at 1.66 to 1.69 Å. One C lies on a 4-fold site of Si, with 4 C at 1.51 to 1.71 Å. Those two atoms are 2.49 Å apart. Of the host's other atoms, these have drawn apart: C–Si from 1.88 to 2.81 Å."}}], "search": {"charges_tried": [-3, -2, -1, 0, 1, 2, 3, 4, 5], "r2SCAN_relaxations_in_the_small_cell": 584, "r2SCAN_relaxations_in_the_main_cell": 58, "HSE06_relaxations": 27}, "host_crystal": {"lattice": "relaxed in r²SCAN", "primitive_cell_Å": ["3.0775 0.0000 0.0000", "-1.5388 2.6652 0.0000", "0.0000 0.0000 10.0765"], "atoms_Å": ["Si 0.0000 0.0000 10.0762", "Si 0.0000 0.0000 5.0380", "Si 0.0000 1.7768 2.5194", "Si 1.5388 0.8884 7.5577", "C 0.0000 0.0000 1.8885", "C 0.0000 0.0000 6.9268", "C 0.0000 1.7768 4.4143", "C 1.5388 0.8884 9.4526"], "static_permittivity_in_r2SCAN_xx_yy_zz": [9.7, 9.7, 10.4], "supercells": {"small": {"atoms": 96, "nearest_image_Å": 10.7}, "main": {"atoms": 160, "nearest_image_Å": 12.3, "matrix": [[0, 4, 0], [2, -1, -1], [-5, -2, 0]], "k_point": [0.188, 0.145, 0.25]}, "large": {"atoms": 320, "nearest_image_Å": 15.9}}}, "notes_on_the_results": {"notes_with_values_in_HSE06_unless_they_name_another_method": ["C_Si–N_i(+3) has more of the host's atoms off their sites than at -1, so its further carriers may be held by the rearranged host as much as by the defect.", "C_Si–N_i(+2) is metastable: in r²SCAN the same atoms are 0.12 eV lower as another defect, which isn't counted and wasn't itself searched. There: One N lies 0.32 Å from a 4-fold site of C, with 3 Si at 1.78 to 1.79 Å. One C lies 0.67 Å from a 4-fold site of Si, with 3 C at 1.31 to 1.52 Å. One C lies 0.90 Å from a 4-fold site of Si, with 2 C at 1.29 to 1.31 Å. Its largest moments, in μB, are 0.15 on C, 0.15 on C, 0.11 on N and 0.10 on C.", "C_Si–N_i(+2) has more of the host's atoms off their sites than at -1, so its further carriers may be held by the rearranged host as much as by the defect.", "C_Si–N_i(+1) is metastable: in r²SCAN the same atoms are 0.92 eV lower as another defect, which isn't counted and wasn't itself searched. There: One C lies 0.90 Å from a 4-fold site of Si, with 2 C at 1.27 to 1.32 Å. One N lies 0.37 Å from a 4-fold site of C, with 3 Si at 1.76 to 1.77 Å. One C lies 0.70 Å from a 4-fold site of Si, with 3 C at 1.27 to 1.55 Å.", "C_Si–N_i(+1) has another spin within 0.1 eV, so its spin is undecided.", "C_Si–N_i(+1) has more of the host's atoms off their sites than at -1, so its further carriers may be held by the rearranged host as much as by the defect.", "C_Si–N_i(0) is metastable: in r²SCAN the same atoms are 0.60 eV lower as another defect, which isn't counted and wasn't itself searched. There: One N lies 0.40 Å from a 4-fold site of C, with 3 Si at 1.75 to 1.76 Å. One C lies 0.91 Å from a 4-fold site of Si, with 2 C at 1.29 to 1.38 Å. One C lies 0.67 Å from a 4-fold site of Si, with 3 C at 1.29 to 1.56 Å. Its largest moments, in μB, are 0.60 on C.", "C_Si–N_i(-1) is metastable: in r²SCAN the same atoms are 0.36 eV lower as another defect, which isn't counted and wasn't itself searched. There: One C lies 0.68 Å from a 4-fold site of Si, with 3 C at 1.33 to 1.57 Å. One N lies on a 4-fold site of C, with 3 Si at 1.77 Å. One C lies between the sites, with 2 C at 1.33 to 1.43 Å and 1 Si at 1.99 Å.", "In r²SCAN, at some Fermi levels, the atoms of C_Si–N_i are lower as another defect of charge +1, which isn't counted. There: One C lies 0.90 Å from a 4-fold site of Si, with 2 C at 1.27 to 1.32 Å. One N lies 0.37 Å from a 4-fold site of C, with 3 Si at 1.76 to 1.77 Å. One C lies 0.70 Å from a 4-fold site of Si, with 3 C at 1.27 to 1.55 Å.", "In r²SCAN, at some Fermi levels, the atoms of N_i are lower as another defect of charge +3, which isn't counted. There: One N lies on a 4-fold site of C, with 4 Si at 1.82 to 1.93 Å. One C lies 0.66 Å from a 4-fold site of C, with 1 C at 1.26 Å and 2 Si at 1.88 Å. Those two atoms are 3.87 Å apart. Of the host's other atoms, these have drawn apart: Si–C from 1.88 to 2.61 Å and Si–C from 1.88 to 2.61 Å."]}, "run_times": ["search of many r²SCAN relaxations, four at a time, in the small cell, 12 runs (96 to 97 atoms): 643 to 2,415 s each on 16 vCPUs (AMD EPYC, Intel Xeon).", "r²SCAN relaxation, in the main cell, 59 runs: 28 to 139 s each on 8 vCPUs (AMD EPYC).", "HSE06 band edges, in the primitive cell (8 atoms): 8 s on 32 vCPUs (AMD EPYC).", "r²SCAN band edges, in the primitive cell, 2 runs (8 atoms): 6 to 10 s each on 32 vCPUs (AMD EPYC).", "HSE06 relaxation, in the main cell, 28 runs: 5 to 12 s each on one H100.", "r²SCAN single point, in the main cell on 2×2×2 k-points, 28 runs: 32 to 88 s each on 16 vCPUs (AMD EPYC).", "r²SCAN single point, in the main cell, 12 runs: 22 to 64 s each on 8 vCPUs (AMD EPYC).", "r²SCAN relaxation, in the large cell: 31 s on 32 vCPUs (AMD EPYC).", "r²SCAN relaxation, in the large cell, 5 runs: 5 to 6 s each on one H100."]}